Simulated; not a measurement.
{"formula": "LaIn2PuTe4", "space_group": "P2/m", "property": "magnetic ground state among collinear orders", "method": {"name": "r²SCAN+rVV10", "program": "dft", "known_error": "On compounds of Ce, Yb and the actinides in our tests, it told rightly whether a magnet has a net moment or is an antiferromagnet in 29 of 41, and gave moments to 30 of 43 that have no magnetic order."}, "notes": ["The moments are spins alone, and a site's is that within a sphere whose radius is about 0.4 of its atom's shortest bond.", "A label such as Te1 counts that element's sites, in the structure's order.", "The values with spin–orbit coupling rest on a further run, with no atom moved and the spins started along c. All the others leave it out. A small change in an actinide's spin doesn't show that the coupling matters little.", "A partly filled 5f shell has several states in r²SCAN, and a calculation can end in one that is up to 0.1 eV per atom above the lowest, with another gap and another ranking of the magnetic orders. In our tests, r²SCAN's volumes for metals with moments on plutonium ran from 6% too small to 10% too large.", "The moments on plutonium are the spins alone, without the orbital moment, which opposes the spin and is usually as large or larger. The real moments on plutonium, and their order, may be quite different, and in many such metals they vanish. With five 5f electrons plutonium's real moment is about 1 μB at most, and with six it is zero, so a larger spin here doesn't mean a larger real moment.", "The ground state's two gaps alone don't show whether spin–orbit coupling has inverted the bands."], "caution": "Some of these results are doubtful; see the notes after them.", "structure": {"cell": {"a": 7.866, "b": 4.521, "c": 8.405, "beta": 108.11}, "sites": [["La", "1a", 0, 0, 0], ["In", "1f", 0, 0.5, 0.5], ["In", "1g", 0.5, 0, 0.5], ["Pu", "1e", 0.5, 0.5, 0], ["Te", "2m", 0.2631, 0, 0.7733], ["Te", "2n", 0.249, 0.5, 0.2301]], "relaxed_in": "r²SCAN+rVV10", "starting_structure": "a calculated one from the Alexandria database"}, "values": {"magnetic_order": "antiferromagnetic", "kind_of_order_is_decided_in_this_method": true, "net_moment_μB_per_formula_unit": 0.0, "site_moments_μB": {"Pu": [5.02, -5.02], "Te1": [0.05, -0.05]}, "with_spin_orbit": {"sizes_of_spin_moments_μB": {"Pu": 4.84}}, "without_it_on_the_same_k_points": {"sizes_of_spin_moments_μB": {"Pu": 5.02}}}, "ground_state": {"method": "r²SCAN+rVV10", "program": "dft", "energy_above_hull_meV_per_atom": 91}, "notes_on_the_results": {"notes": ["By their coarse meshes of k-points, the list's energies can be several meV off.", "Spins are parallel out to 7.87 Å, and opposed in all of the Pu–Pu pairs at 8.40 Å and in none at 9.04 Å. The spins form alternating (001) layers, 8.0 Å apart.", "This is the lowest state found from eight collinear starts. The list's distances and energies, per Pu, are from rougher runs with fewer k-points, on the structure relaxed from parallel spins. With the two compared states relaxed and with the full k-points, this state lies 14.6 meV per Pu below parallel spins. The list leaves out further states, from −8.2 up.", "In r²SCAN+rVV10, a gap as narrow as this crystal's is often half the real one, or less."]}}